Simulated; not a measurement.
{"material": "amorphous SiO₂/largely crystalline HfO₂ with an oxide layer of 50% Lu and 50% Tl", "family": "dipole layers between amorphous silica and largely crystalline hafnia", "design": {"dopant": "Tl", "codopant": "Lu", "share": 50}, "added_cations_1e14_per_cm2": {"Lu": 3.63, "Tl": 3.63}, "method": "Learned potentials made this structure. NEP89 quenched the two films, and PET-MAD relaxed them, and then, with every mass set to 25 u, melted the middle of the stack at 5000 K, held it at 3200 K for 4.5 ps, cooled it to 1400 K in 9 ps and then to 100 K, and relaxed it. r²SCAN at 500 eV (PAW, Γ point, dipole correction) then relaxed it for up to 12 steps, towards 0.12 eV/Å. Atoms tagged 0 stayed where the potentials put them, and those tagged 2 moved as one body. The undoped stacks' and crystalline oxides' values were calculated beforehand in the DFT code, with the same PAW files. A threshold shift is the vacuum step of a blank, which is the same stack with a layer of HfO₂, less this stack's.", "check_against_measurements": "This method missed its check: for six elements, differences between mean shifts were 0.32 V off, where 0.25 was allowed and predicting no change gives 0.44. That supports a large change's direction, and not its size. The other quantities are unchecked. No measured shift was compared for Lu. No measured shift was compared for Tl.", "limits": "There is no silicon channel, gate metal or fixed charge, and the layer was put at the interface by hand. The potentials have no explicit long-range electrostatics. PET-MAD's energies favour large dipoles more than r²SCAN's do, so it probably exaggerates differences between layers. The slab's free faces can set its gap. The melt's height is fixed by an assumed volume for each oxide, which the added thickness mostly repeats.", "note": "This is one small glass. Its step scatters from glass to glass by 0.6 to 1.2 V, depending on the layer, so only the mean of many is a prediction. A state's shares are as the DFT code divides it among the atoms, and another division would give other shares.", "zero_of_the_shifts": "The blank only adds HfO₂ to HfO₂, which should shift nothing, yet its vacuum step lies 0.26 ± 0.05 V from that of the stack with no layer, for an unknown cause. So the zero of these shifts is unsure by about that much, and those from the blank were mostly more negative than the measured ones.", "threshold_shift_of_all_cells_V": {"mean": -0.734, "standard_error": 0.084, "cells": 125, "mean_from_the_stack_with_no_layer": -0.454}, "r2SCAN": {"vacuum_step_hafnia_less_silica_eV": -0.658, "slab_gap_eV": 3.781, "highest_filled_state_shares": {"Si": 0.01, "O": 0.61, "Hf": 0.01, "Tl": 0.32, "Lu": 0.05}, "lowest_empty_state_shares": {"Si": 0.01, "O": 0.32, "Hf": 0.03, "Tl": 0.62, "Lu": 0.01}, "threshold_shift_V": -1.743, "largest_force_left_eV_per_angstrom": 0.085, "dopants": {"Lu": {"effective_coordination_number": 4.6, "oxygen_bond_angstrom": 2.168, "share_of_its_oxygens_on_Si": 0.35, "share_of_its_oxygens_on_Hf": 0.65}, "Tl": {"effective_coordination_number": 3.47, "oxygen_bond_angstrom": 2.64, "share_of_its_oxygens_on_Si": 0.83, "share_of_its_oxygens_on_Hf": 0.25}}, "Si_O_Si_bridges": 42, "oxygens_on_one_Si": 12, "O_O_bonds": 0}, "structure_from_the_learned_potentials": {"cell_angstrom": [10.5, 10.5, 29.0], "elements": "Si O O O O O Si Si Si O O Si O O O O Si O Si O O Si Si O O O Si O O Si O O Si Si O Si O Si O O Si Si Si O O O O O Si O O O O O O O O O Si O O O Si O Si O Si O O O Si O Hf Hf Hf O O O O O O O O O O O O Hf Hf Hf O O Hf Hf Hf O Hf Hf O Hf Hf O O O O O Hf O O O Hf Hf O Hf O O O Hf O Hf O O O O O O O O Hf O O O O O O Hf Hf Hf O Hf O O O O O Tl O O Lu O Tl O O Tl Lu Tl O Lu Lu O", "tags": "1110001011101001010110000001010001111000110010010101001010110110100101012222112221122111111211222121212111221111211122122111122222122121222111221111111111111111", "positions_angstrom": [[8.78, 6.382, 10.989], [9.074, 5.301, 9.794], [3.914, 0.435, 9.224], [1.648, 9.165, 5.548], [3.771, 7.743, 5.17], [7.476, 1.032, 5.811], [10.46, 2.798, 12.802], [8.667, 5.42, 8.224], [5.16, 0.279, 16.4], [9.677, 1.474, 12.263], [3.49, 2.77, 10.78], [5.131, 8.196, 5.957], [9.279, 3.856, 12.899], [7.151, 5.95, 8.104], [3.136, 3.356, 7.114], [8.651, 6.431, 17.595], [9.757, 3.975, 6.202], [8.354, 7.786, 10.276], [4.71, 3.02, 7.086], [0.699, 2.451, 14.192], [1.863, 4.261, 9.321], [0.182, 9.459, 6.164], [2.316, 7.725, 5.867], [6.136, 0.165, 7.834], [9.752, 8.157, 5.827], [8.655, 4.036, 7.391], [6.038, 0.501, 6.274], [10.31, 9.396, 12.209], [9.465, 2.635, 5.397], [2.281, 3.904, 10.85], [4.958, 1.707, 6.148], [1.26, 6.576, 5.447], [10.224, 6.617, 6.012], [3.456, 6.791, 11.432], [1.09, 3.242, 11.69], [4.434, 1.902, 9.831], [4.588, 0.95, 17.78], [5.891, 5.716, 7.116], [1.317, 1.88, 8.415], [0.708, 3.971, 6.919], [5.504, 10.42, 9.29], [6.394, 6.74, 12.673], [0.189, 0.71, 8.574], [9.818, 6.382, 7.583], [7.041, 4.73, 19.274], [0.458, 9.828, 7.74], [9.933, 0.17, 5.448], [5.787, 1.161, 10.423], [9.016, 1.282, 6.165], [2.804, 5.284, 11.451], [6.062, 6.858, 5.942], [10.462, 0.423, 10.095], [9.345, 1.273, 7.785], [4.539, 5.926, 8.007], [3.568, 7.393, 9.89], [2.402, 7.455, 7.477], [8.097, 10.294, 11.077], [9.585, 5.311, 5.274], [9.662, 0.086, 11.456], [9.865, 6.537, 12.144], [4.741, 8.423, 7.528], [6.824, 8.296, 12.357], [7.746, 1.559, 16.788], [5.104, 2.772, 8.63], [7.343, 8.874, 10.939], [5.697, 9.625, 5.451], [1.774, 3.389, 7.984], [7.43, 5.806, 11.748], [5.662, 4.224, 6.516], [6.772, 6.297, 14.156], [3.788, 7.325, 8.284], [6.054, 9.078, 9.96], [4.529, 4.59, 23.39], [8.029, 9.843, 23.408], [6.279, 1.926, 22.293], [8.029, 0.811, 22.016], [1.907, 3.594, 19.37], [4.411, 3.801, 16.463], [6.281, 8.549, 23.777], [4.53, 3.338, 21.805], [8.033, 8.592, 21.823], [7.312, 3.017, 17.433], [8.087, 8.576, 18.906], [6.277, 5.738, 23.823], [6.276, 0.492, 23.829], [5.706, 9.296, 16.793], [6.777, 1.795, 20.113], [5.848, 4.686, 17.607], [4.186, 0.162, 19.512], [2.669, 4.084, 17.519], [10.395, 6.768, 14.822], [4.529, 0.81, 22.008], [10.477, 6.127, 16.67], [0.97, 5.194, 20.066], [4.529, 9.845, 23.405], [1.029, 0.812, 22.009], [1.029, 4.592, 23.395], [8.272, 3.111, 19.414], [4.531, 8.59, 21.822], [0.04, 2.98, 16.059], [8.028, 4.59, 23.393], [3.202, 9.007, 18.966], [2.779, 0.495, 23.826], [0.607, 10.283, 18.649], [5.942, 6.648, 17.414], [9.909, 2.898, 18.09], [2.781, 7.18, 22.302], [9.776, 3.298, 23.768], [9.632, 1.656, 20.229], [8.649, 8.84, 15.864], [8.195, 6.458, 19.576], [1.186, 8.409, 19.236], [9.782, 8.551, 23.779], [7.353, 8.184, 17.093], [10.127, 7.205, 20.131], [6.466, 1.152, 15.863], [8.03, 6.066, 22.01], [9.778, 1.929, 22.297], [4.922, 6.518, 12.084], [9.781, 7.182, 22.303], [2.781, 5.739, 23.823], [7.988, 0.554, 18.043], [0.611, 8.036, 17.378], [2.685, 1.303, 20.148], [1.354, 5.777, 18.207], [2.78, 3.299, 23.761], [1.024, 3.338, 21.811], [9.78, 0.494, 23.83], [2.779, 1.928, 22.291], [8.029, 3.339, 21.808], [9.524, 4.76, 19.969], [9.779, 5.739, 23.823], [1.031, 6.063, 22.009], [2.471, 6.895, 20.209], [1.03, 8.589, 21.821], [7.704, 10.392, 19.928], [1.029, 9.845, 23.404], [6.28, 7.181, 22.302], [6.278, 3.297, 23.762], [0.896, 1.752, 19.093], [6.361, 7.045, 20.244], [9.138, 1.425, 15.932], [4.53, 6.064, 22.004], [2.779, 8.551, 23.775], [1.389, 4.607, 16.073], [2.392, 0.457, 13.32], [9.321, 4.547, 15.782], [2.615, 7.733, 12.392], [10.363, 9.842, 16.376], [1.172, 9.452, 14.807], [3.436, 8.281, 15.385], [4.186, 5.104, 18.641], [1.683, 2.217, 17.184], [7.798, 2.929, 10.762], [4.499, 7.136, 19.316], [4.738, 2.754, 14.304], [4.086, 0.248, 15.22], [8.821, 5.572, 13.955], [0.727, 7.955, 13.272], [5.904, 9.786, 19.938]]}, "structure_after_r2SCAN": {"cell_angstrom": [10.5, 10.5, 29.0], "elements": "Si O O O O O Si Si Si O O Si O O O O Si O Si O O Si Si O O O Si O O Si O O Si Si O Si O Si O O Si Si Si O O O O O Si O O O O O O O O O Si O O O Si O Si O Si O O O Si O Hf Hf Hf O O O O O O O O O O O O Hf Hf Hf O O Hf Hf Hf O Hf Hf O Hf Hf O O O O O Hf O O O Hf Hf O Hf O O O Hf O Hf O O O O O O O O Hf O O O O O O Hf Hf Hf O Hf O O O O O Tl O O Lu O Tl O O Tl Lu Tl O Lu Lu O", "tags": "1110001011101001010110000001010001111000110010010101001010110110100101012222112221122111111211222121212111221111211122122111122222122121222111221111111111111111", "positions_angstrom": [[8.814, 6.409, 10.987], [9.081, 5.308, 9.797], [3.93, 0.423, 9.226], [1.648, 9.165, 5.548], [3.771, 7.743, 5.17], [7.476, 1.032, 5.811], [10.512, 2.831, 12.766], [8.667, 5.42, 8.224], [5.406, 0.051, 16.523], [9.667, 1.6, 12.113], [3.518, 2.771, 10.776], [5.131, 8.196, 5.957], [9.341, 3.907, 12.911], [7.151, 5.95, 8.104], [3.136, 3.356, 7.114], [8.969, 6.294, 17.62], [9.757, 3.975, 6.202], [8.404, 7.81, 10.256], [4.71, 3.02, 7.086], [0.741, 2.388, 14.127], [1.896, 4.27, 9.313], [0.182, 9.459, 6.164], [2.316, 7.725, 5.867], [6.136, 0.165, 7.834], [9.752, 8.157, 5.827], [8.655, 4.036, 7.391], [6.038, 0.501, 6.274], [10.314, 9.531, 12.357], [9.465, 2.635, 5.397], [2.346, 3.94, 10.839], [4.958, 1.707, 6.148], [1.26, 6.576, 5.447], [10.224, 6.617, 6.012], [3.532, 6.823, 11.439], [1.144, 3.325, 11.689], [4.45, 1.89, 9.83], [4.876, 0.775, 17.886], [5.891, 5.716, 7.116], [1.317, 1.88, 8.415], [0.708, 3.971, 6.919], [5.522, 10.413, 9.297], [6.478, 6.796, 12.702], [0.189, 0.71, 8.574], [9.818, 6.382, 7.583], [7.347, 4.565, 19.284], [0.458, 9.828, 7.74], [9.933, 0.17, 5.448], [5.801, 1.153, 10.421], [9.016, 1.282, 6.165], [2.922, 5.303, 11.426], [6.062, 6.858, 5.942], [10.541, 0.341, 10.09], [9.345, 1.273, 7.785], [4.539, 5.926, 8.007], [3.618, 7.413, 9.891], [2.402, 7.455, 7.477], [8.145, 10.32, 11.032], [9.585, 5.311, 5.274], [9.694, 0.133, 11.451], [9.895, 6.589, 12.149], [4.741, 8.423, 7.528], [6.91, 8.345, 12.36], [8.001, 1.369, 16.834], [5.104, 2.772, 8.63], [7.396, 8.9, 10.923], [5.697, 9.625, 5.451], [1.774, 3.389, 7.984], [7.45, 5.852, 11.729], [5.662, 4.224, 6.516], [6.913, 6.363, 14.174], [3.788, 7.325, 8.284], [6.092, 9.074, 9.953], [4.835, 4.447, 23.404], [8.335, 9.7, 23.422], [6.585, 1.783, 22.307], [8.335, 0.668, 22.03], [2.182, 3.429, 19.357], [4.675, 3.611, 16.47], [6.587, 8.405, 23.791], [4.836, 3.194, 21.819], [8.339, 8.449, 21.837], [7.554, 2.826, 17.443], [8.375, 8.414, 18.92], [6.583, 5.594, 23.837], [6.582, 0.349, 23.843], [5.936, 9.071, 16.933], [7.086, 1.635, 20.141], [6.091, 4.475, 17.664], [4.487, -0.013, 19.624], [2.921, 3.915, 17.497], [10.662, 6.675, 14.817], [4.835, 0.667, 22.022], [10.774, 6.003, 16.668], [1.268, 5.037, 20.079], [4.834, 9.701, 23.419], [1.335, 0.668, 22.023], [1.335, 4.449, 23.409], [8.564, 2.943, 19.433], [4.837, 8.447, 21.836], [0.238, 2.869, 16.06], [8.334, 4.447, 23.408], [3.504, 8.854, 19.021], [3.085, 0.351, 23.84], [0.89, 10.113, 18.7], [6.247, 6.419, 17.431], [10.168, 2.743, 18.081], [3.087, 7.037, 22.316], [10.082, 3.155, 23.782], [9.955, 1.519, 20.243], [8.88, 8.667, 15.873], [8.494, 6.284, 19.595], [1.486, 8.244, 19.26], [10.088, 8.408, 23.793], [7.618, 7.984, 17.126], [10.434, 7.048, 20.145], [6.716, 0.893, 15.946], [8.336, 5.923, 22.024], [10.084, 1.786, 22.311], [4.986, 6.598, 12.14], [10.086, 7.038, 22.317], [3.087, 5.596, 23.837], [8.318, 0.395, 18.089], [0.908, 7.897, 17.385], [2.967, 1.152, 20.167], [1.634, 5.614, 18.211], [3.086, 3.156, 23.775], [1.33, 3.195, 21.825], [10.086, 0.35, 23.844], [3.085, 1.784, 22.306], [8.334, 3.195, 21.822], [9.826, 4.6, 19.983], [10.085, 5.596, 23.837], [1.337, 5.92, 22.023], [2.764, 6.729, 20.22], [1.335, 8.446, 21.835], [8.02, 10.204, 19.977], [1.335, 9.702, 23.418], [6.586, 7.038, 22.316], [6.584, 3.153, 23.776], [1.195, 1.596, 19.083], [6.662, 6.879, 20.259], [9.372, 1.274, 15.945], [4.836, 5.92, 22.018], [3.085, 8.408, 23.789], [1.627, 4.458, 16.06], [2.571, 0.445, 13.464], [9.552, 4.456, 15.778], [2.657, 7.776, 12.356], [10.56, 9.709, 16.458], [1.368, 9.403, 14.862], [3.509, 8.148, 15.57], [4.438, 4.925, 18.666], [1.916, 2.059, 17.148], [7.648, 3.083, 11.054], [4.794, 6.97, 19.334], [5.161, 2.444, 14.382], [4.32, 0.029, 15.348], [8.972, 5.602, 14.026], [0.799, 8.001, 13.277], [6.224, 9.628, 20.001]]}, "run_times": ["melt and quench of 2 cells with the learned potential PET-MAD, 64 runs (160 atoms): 1,968 to 5,215 s each on 4 vCPUs (AMD EPYC, Intel Xeon).", "r²SCAN relaxation, 125 runs (160 atoms): 128 to 1,288 s each on 16 vCPUs (AMD EPYC, Intel Xeon).", "HSE06 single point, 4 runs (160 atoms): 514 to 918 s each on 16 vCPUs (AMD EPYC, Intel Xeon)."]}